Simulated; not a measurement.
{"formula": "HgCd2Te3", "space_group": "Cmc2_1", "property": "point defect", "of": {"defect": "In on Cd's site"}, "method": {"name": "HSE06 supercell at one k-point, with the atoms held where r²SCAN+rVV10 left them after a search in PBEsol, and corrected for its size", "program": "VASP 6.6.1, with our DFT code for the band gap and the permittivities, and pydefect 0.10.1 for the correction"}, "notes": ["Charges from +1 to −1 were calculated, in a supercell of 48 atoms whose images lie 11.0 Å apart. There, at one mean-value k-point, away from Γ, VASP relaxed eleven defect structures with PBEsol, and then, with r²SCAN+rVV10, the best at each charge that the defect held. A relaxation stops, often at its first step in the second functional, once it is predicted to gain under 4 meV more in the first or 8 meV in the second, and that gain is counted. One that runs out of steps may have up to 50 meV left. The size correction (after Kumagai and Oba) uses a static permittivity of 12.5 to 13.5 by axis.", "Only the nearest neighbours are listed, so longer bonds may be left out.", "A shallow level's depth isn't the hybrid's own, since the model takes its mass and permittivity from the study in r²SCAN.", "The remaining notes are on the crystal's structure and ground state.", "The ground state's two gaps alone don't show whether spin–orbit coupling has inverted the bands.", "Without spin–orbit coupling, a narrow gap in r²SCAN+rVV10 of a compound of Sb, Te, Hg or Tl can be too wide as well as too narrow.", "With spin–orbit coupling a gap in r²SCAN+rVV10 is usually too narrow, unless the bands are inverted, so it needn't be nearer the real one than the gap without."], "caution": "Some of these results are doubtful; see the notes after them.", "values": {"host_band_gap_eV": 1.06, "stable_charges": [1, 0], "transition_levels": [{"charges": "+1/0", "above_valence_band_eV": 1.06, "below_conduction_band_eV": 0.0, "kind": "shallow donor"}]}, "structure": {"cell": {"a": 13.802, "b": 7.971, "c": 7.563}, "sites": [["Hg", "4a", 0, 0.1668, 0], ["Cd", "8b", 0.1669, 0.3333, 0.4988], ["Te", "4a", 0, 0.167, 0.374], ["Te", "8b", 0.1669, 0.3338, 0.8723]], "relaxed_in": "r²SCAN+rVV10", "starting_structure": "a calculated one from the Open Quantum Materials Database"}, "ground_state": {"method": "r²SCAN+rVV10", "program": "our DFT code", "energy_above_hull_meV_per_atom": 8, "magnetic_order": "none"}, "notes_on_the_results": {"notes": ["VASP then ran HSE06 on three of the defect's structures and on the perfect cell, with the atoms held. Those are the states that were stable in r²SCAN or might become so, and the hybrid hasn't tested any other charge. The valence-band top is the perfect cell's highest level, moved by r²SCAN's step from its k-point to the true top, and the gap of 1.1 eV is HSE06's by our DFT code. These values leave out spin–orbit coupling, which narrows the ground state's gap by 0.25 eV.", "As the Fermi level rises through the gap, the defect's charge goes from +1 to 0. (+1/0) is shallow: no deeper state of its electron was found, and a hydrogen-like model with a calculated band mass of 0.082 free-electron masses binds it by under 0.01 eV. No negative state was found to be stable in the gap (though the crossing (+1/−1) lies only 0.42 eV inside the conduction band).", "Counting from the valence-band top, the study from r²SCAN+rVV10's energies, in the same gap, has (+1/0) shallow, under 0.01 eV from the conduction-band bottom by a hydrogen-like model.", "At a charge of +1, it has 4 Te at 2.83 Å, where Cd had 4 Te at 2.82 Å.", "Another form of this crystal is 4 meV per atom lower, so this one may be unstable to a distortion that this supercell can't hold."], "on_the_method": {"known_error": "Twenty donors' levels were 0.13 eV from measured ones on average, but the eight deeper than 0.1 eV were 0.3 off and the worst 1.2."}}, "run_times": {"this_property": ["Our DFT code, r²SCAN single point, 2 runs (12 atoms): 16 s (3×3×3 k-mesh) and 32 s (90 k-points) on 4 vCPUs (AMD EPYC).", "Our DFT code, r²SCAN single point with band energies (12 atoms, 60 k-points, bands at 70 k-points): 29 s on 16 vCPUs (AMD EPYC).", "Our DFT code, r²SCAN single point with band energies (12 atoms, 60 k-points, bands at 4 k-points): 26 s on 4 vCPUs (AMD EPYC).", "Our DFT code, HSE06 single point (12 atoms, 36 k-points): 2.9 min on 16 vCPUs (AMD EPYC).", "Our DFT code, r²SCAN single point with band energies (12 atoms, 60 k-points, bands at 4 k-points): 28 s on 4 vCPUs (AMD EPYC).", "Our DFT code, r²SCAN DFPT Γ-point phonons, permittivity and Born charges with their ground state (12 atoms, 90 k-points, further k-points of its own for the field's response): 3.2 min on 16 vCPUs (AMD EPYC).", "pydefect, finite-size charge corrections, 17 runs: 2 to 3 s each on 4 vCPUs, summing to 37 s.", "Its runs, timed or not, include those on the perfect crystal, and the semilocal search for the defect's structures."]}}